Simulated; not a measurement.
{"property": "capture of carriers at a defect's level", "host": "Hf₀.₅Zr₀.₅O₂ in hafnia's polar orthorhombic form, with Hf and Zr in alternate (001) planes", "formula": "HfZrO4", "space_group": "Pc", "defect": "a vacancy of O next to a vacancy of Zr", "symbol": "v_O–v_Zr", "level": "(+1/0)", "lies_on": "site 1 of O's 4 kinds (1 Hf and 2 Zr at a mean 2.11 Å in the crystal)", "method": "Every value is calculated by DFT, and not measured, in our plane-wave PAW DFT code. Each is under its method's name: the screened hybrid HSE06; DD-r²SCAN, which is r²SCAN with a share of 1/ε∞ = 0.205 of unscreened exact exchange; the middle-range hybrid HISS; or plain r²SCAN, whose gap is too narrow. The cell has 144 sites, on r²SCAN's lattice, with one mean-value k-point and smooth cutoffs centred on 510 eV (HSE06 and HISS) and 540 eV (DD-r²SCAN and r²SCAN). Each charge's start came from a search of many sites, shapes and spins in r²SCAN and HSE06, on an earlier build. HSE06 relaxed those starts. To find two states that a downhill path joins, one charge's structure is then given the other charge and relaxed. Each method relaxed both states at those spins, and followed each along the line through the minima, with closed shells kept unpolarised. Lower electronic states were searched for at both minima's structures, and not at the other points. The points take a looser SCF tolerance than the default, which moved a test's energy by under 0.2 meV. Where the carrier leaves its orbital on the defect, the difference of the two curves is extended as a straight line. Levels have Kumagai and Oba's correction (Phys. Rev. B 89, 195205), and count from that method's own band edges. The ions beyond the cell are added, as a second vibration that a point charge displaces, to the relaxation energies, Huang–Rhys factors, light, barriers and cross-sections. Cross-sections follow Alkauskas, Yan and Van de Walle (Phys. Rev. B 90, 075202), on each method's anharmonic curves. All take HSE06's electron–phonon coupling with the bands within 26 meV of the edge, uncorrected for the cell's charge, and a point charge's Sommerfeld factor at HSE06's harmonic mean mass. That analysis is by our own code. There is no spin–orbit coupling, dispersion term, vibrational entropy or narrowing of the gap by vibrations.", "lab_check": {"result": "This kind missed most of the marks that were set before it was compared with measurements. Only its levels passed. The figures are HSE06's, mostly for Si, Ge and GaN, and no gate oxide or silicon nitride was checked.", "levels": "Passed in HSE06 and DD-r²SCAN, and missed in the other two. 55 of 57 were found, and missed by 0.13 eV on average (10% of the gap), and by up to 0.67. DD-r²SCAN's missed by 0.13, HISS's by 0.18 and r²SCAN's by 0.28. Differences within a host missed by 0.14 eV, which is 90% of their mean size, though those over 0.2 eV had the right sign in 93% of pairs. The only three in oxides (Ga₂O₃ and ZnO) were all about 0.4 eV too shallow (34 to 71% of their depth). HSE06's gaps of GaN and AlN are 8% too narrow, and the other hybrids' 5 to 16% too wide. Oxides' gaps may be further off.", "relaxation_energies": "Missed. 20 were too large by 0.17 eV on average (53% of the measured mean), as an offset and not a factor, and the other hybrids' were larger still. In GaN about 0.07 eV of that comes from how the measured ones are defined. Changes within a host were good to 28%, and those over 0.1 eV had the right sign in 96% of pairs. Ten phonon energies were 37% too low, largely as they leave out the ions beyond the cell.", "light": "Missed. All 16 energies were too low, by 0.45 eV on average (17%; DD-r²SCAN's missed by 12% and HISS's by 11%) and by up to 1.3 in ZnO, though changes over 0.2 eV within a host all had the right sign. Ten widths in GaN were within 11% on average, but their order was unreliable.", "cross_sections": "Missed badly. 30 of 44 got a value. The 16 that release under three times their relaxation energy were off by a median factor of 10, and by up to 10⁵. The other 14 were off by a median factor of about 6,000, and by up to 10¹⁰ or more, nearly all too low, as were all 7 at attractive centres.", "barriers": "Missed. The cross-sections' own had a value for only 11, which missed by 0.02 eV on average, or as much as their size. Of the 16 classical barriers on the curves, 8 were under 0.1 eV, and the rest were 0.12 to 2.3 eV. So a high barrier or a small cross-section here doesn't show that the real capture is slow."}, "known_error": "A random sample, of 69 levels of 25 defects, was repeated in HSE06 in a cell about twice as large, at one k-point. In gaps over 2 eV the levels moved by 0.3% of the gap on average, the relaxation energies by 1.5% of their mean and the barriers by 5% of theirs. In narrower gaps those were 1.3%, 7% and 27%, the last mostly in a few cases. Cross-sections typically moved under twofold, but at worst by over 10⁵ (in Ge). By the later, fuller set of those repeats, about one in nine distances between the minima, and one in seven Huang–Rhys factors, moved by 10% or more. Searching 26 crossings in all coordinates changed their barriers by about 20% of their mean, and lowered 5 by over 0.1 eV. In a small cell, VASP's HSE06 repeated 172 sums of the two relaxation energies to 0.3% of their mean in the wider gaps, and to 0.5% in the narrower. In one more it ended in another electronic state, and was 55% higher. A barrier that rests on an extended curve is rough. Searching 61 defects again, with three times the random moves, found a lower state at 7 of their 183 stable charges (4%).", "definitions": "Q is the mass-weighted distance along the straight line from the higher charge's minimum (x = 0) to the lower's (x = 1). A charge's relaxation energy is its energy at the other's structure above its own minimum. Its phonon energy is from the cell's curvature along Q about that minimum, and its Huang–Rhys factor counts the phonons in its relaxation. A barrier on the curves is the least classical energy at which the two states meet, with the carrier at its band's edge. Tunnelling or a crossing off the line can make a real activation energy far lower, and a repulsive centre's field adds to it. Marcus's is (released − λ)²/4λ, for the mean relaxation energy λ, where the two are within twofold. A capture is inverted if it releases more than the final charge's relaxation energy. Light's energies are vertical ones, between the level and that band's edge. They're given where they lie in the gap and both charges keep the carrier on the defect, and don't show that it glows. A width is at half height, for a Gaussian. It takes one vibration along the line for all those in the cell, and so is narrower than they would give wherever soft and stiff ones both take part. A cross-section is for direct capture by many phonons alone, into one final structure, and is the coefficient over √(3kT/m), with the density-of-states mass. It leaves out capture through excited or hydrogen-like states, other vibrations, Auger capture and light, so a real one can be far larger. The carrier is taken to be in its band, though many oxides trap holes by themselves. A host's atom between the sites, with an empty site beside it, has sometimes just swung aside by about 1 Å, with its bonds whole. A small v is a vacancy.", "notes_with_values_in_HSE06_unless_they_name_another_method": ["In this host HSE06 traps a hole with no defect, about 0.35 eV from its band's edge. So a defect binds one only by as much as its level is deeper than that.", "Some of these results are doubtful; see the notes after them."], "band_gap_eV": {"HSE06": 5.62, "DD-r²SCAN": 6.33, "HISS": 6.49, "r²SCAN": 4.47}, "level_above_valence_band_eV": {"HSE06": 0.94, "DD-r²SCAN": 1.34, "HISS": 1.48, "r²SCAN": 0.26}, "distance_between_the_minima_u½Å": {"HSE06": 3.13, "DD-r²SCAN": 3.19, "HISS": 3.27, "r²SCAN": 2.79}, "longest_move_of_an_atom_Å": {"HSE06": 0.18, "DD-r²SCAN": 0.17, "HISS": 0.18, "r²SCAN": 0.15}, "part_of_each_relaxation_energy_from_ions_beyond_the_cell_eV": 0.29, "states": [{"charge": 1, "net_spin_μB": 1, "structure_in_HSE06": "One O lies between the sites, with 1 O at 1.45 Å, 2 Hf at 2.11 to 2.18 Å and 1 Zr at 2.54 Å. A 7-fold site of Zr is empty, 3.23 Å from the O. A 3-fold site of O is empty, 1.14 Å from the O. A 3-fold site of O is empty, 4.08 Å from the O.", "relaxation_is_a_rough_one_from_an_extended_curve_in": "r²SCAN", "relaxation_energy_eV": {"HSE06": 1.11, "DD-r²SCAN": 1.24, "HISS": 1.43, "r²SCAN": 0.86}, "phonon_energy_meV": {"HSE06": 28, "DD-r²SCAN": 29, "HISS": 30, "r²SCAN": 26}, "Huang_Rhys_factor": {"HSE06": 33.0, "DD-r²SCAN": 37.0, "HISS": 42.0, "r²SCAN": 25.0}}, {"charge": 0, "net_spin_μB": 0, "structure_in_HSE06": "One O lies between the sites, with 1 O at 1.45 Å, 2 Hf at 2.11 to 2.18 Å and 1 Zr at 2.55 Å. A 7-fold site of Zr is empty, 3.23 Å from the O. A 3-fold site of O is empty, 1.13 Å from the O. A 3-fold site of O is empty, 4.07 Å from the O.", "relaxation_energy_eV": {"HSE06": 1.43, "DD-r²SCAN": 1.46, "HISS": 1.55, "r²SCAN": 1.2}, "phonon_energy_meV": {"HSE06": 32, "DD-r²SCAN": 33, "HISS": 33, "r²SCAN": 32}, "Huang_Rhys_factor": {"HSE06": 39.0, "DD-r²SCAN": 39.0, "HISS": 42.0, "r²SCAN": 32.0}}], "electron_capture": {"reaction": "v_O–v_Zr(+1) + e⁻ → v_O–v_Zr(0)", "centre": "attractive", "energy_released_eV": {"HSE06": 4.68, "DD-r²SCAN": 4.99, "HISS": 5.01, "r²SCAN": 4.2}, "Marcus's_barrier_eV": {"HSE06": 2.29, "DD-r²SCAN": 2.45, "HISS": 2.09, "r²SCAN": 2.44}, "emitted_light_eV": {"HSE06": 3.25, "DD-r²SCAN": 3.53, "HISS": 3.46, "r²SCAN": 3.0}, "its_width_at_0_K_eV": {"HSE06": 0.58, "DD-r²SCAN": 0.58, "HISS": 0.59, "r²SCAN": 0.56}, "absorbed_light_that_frees_the_carrier_eV": {"DD-r²SCAN": 6.23, "HISS": 6.44}, "doubts_on_the_cross_section": "In HSE06 the capture releases over three times its relaxation energy, where one vibration gives far too little, and other routes usually take over. An attractive centre often captures much faster through its hydrogen-like states.", "direct_multiphonon_cross_section_at_300_K_cm²": {"HSE06": "under 1e-24", "DD-r²SCAN": "under 1e-24", "HISS": "under 1e-24", "r²SCAN": "under 1e-24"}, "in_HSE06": {"coupling_eV_per_u½Å": 0.0094, "coupling_taken_at": "v_O–v_Zr(+1)", "Sommerfeld_factor_at_300_K": 9.2}}, "hole_capture": {"reaction": "v_O–v_Zr(0) + h⁺ → v_O–v_Zr(+1)", "centre": "neutral", "energy_released_eV": {"HSE06": 0.94, "DD-r²SCAN": 1.34, "HISS": 1.48, "r²SCAN": 0.26}, "barrier_rests_on_an_extended_curve_in": "HSE06, DD-r²SCAN, HISS and r²SCAN", "barrier_on_the_curves_eV": {"HSE06": 0.02, "DD-r²SCAN": 0.0, "HISS": 0.0}, "Marcus's_barrier_eV": {"HSE06": 0.02, "DD-r²SCAN": 0.0, "HISS": 0.0, "r²SCAN": 0.14}, "emitted_light_eV": {"DD-r²SCAN": 0.1, "HISS": 0.06}, "absorbed_light_that_frees_the_carrier_eV": {"HSE06": 2.37, "DD-r²SCAN": 2.8, "HISS": 3.03, "r²SCAN": 1.46}, "doubts_on_the_cross_section": "The coupling along the line is very weak, as it is where symmetry forbids it, so other vibrations, or a band just past the edge, may carry the capture.", "direct_multiphonon_cross_section_at_300_K_cm²": {"HSE06": 4.5e-18, "DD-r²SCAN": 8.1e-18, "HISS": 8.4e-18, "r²SCAN": 9.1e-20}, "its_range_among_the_hybrids_in_decades": 0.3, "in_HSE06": {"coupling_eV_per_u½Å": 0.0005, "coupling_taken_at": "v_O–v_Zr(+1)", "Sommerfeld_factor_at_300_K": 1.0, "coefficient_at_300_K_cm³_per_s": 3.3e-11, "cross_section_cm²": {"150 K": 6.6e-18, "450 K": 3.5e-18}, "its_activation_energy_near_300_K_eV": -0.02}}, "agreement_between_methods": {"the_level_lies": {"in the gap's lower half": "HSE06, DD-r²SCAN, HISS and r²SCAN"}, "the_lower_barrier_on_the_curves_is": {"the hole's": "HSE06, DD-r²SCAN, HISS and r²SCAN"}, "the_electron's_capture_is": {"inverted": "HSE06, DD-r²SCAN, HISS and r²SCAN"}, "the_hole's_capture_is": {"not inverted": "HSE06 and r²SCAN", "inverted": "DD-r²SCAN and HISS"}, "range_of_λ_among_the_hybrids_as_percent_of_its_mean": 16}, "atoms_in_HSE06": {"orbital_that_takes_the_carrier": "By Löwdin's projections at x = 0.5 and one k-point, which can make like atoms differ, it has 62% on O5 (mostly p) and 17% on O11 (mostly p), and 5% on the half of the atoms that is furthest from the defect.", "bonds_and_near_distances_that_change_most_Å_from_+1_to_0": ["O5–O11 2.28 → 2.49", "Hf5–O5 2.261 → 2.088", "O11–Hf6 2.088 → 1.997", "Zr2–O13 2.282 → 2.372", "Hf4–O5 2.140 → 2.052", "Hf5–O12 2.105 → 2.188", "Zr2–O5 2.203 → 2.125", "O7–O5 3.835 → 3.899", "O6–O5 2.783 → 2.834", "O5–O9 2.703 → 2.747"], "columns": "atom | place at x = 0, in Å from the defect's middle | move to x = 1, in Å | moments at x = 0 and 1, in μB | Bader charges likewise", "nearest_atoms": ["O1 | -0.68 -0.11 1.93 | 0.00 -0.01 -0.01 | 0.00 0.00 | -0.71 -0.71", "O2 | -1.53 -0.15 3.10 | 0.01 0.00 0.00 | 0.00 0.00 | -0.77 -0.77", "Hf1 | -2.33 1.13 1.47 | 0.02 0.01 -0.01 | 0.00 0.00 | 2.74 2.73", "Hf2 | 0.56 -1.89 1.67 | 0.00 -0.02 0.01 | 0.00 0.00 | 2.77 2.76", "O4 | -1.58 -0.18 -1.84 | -0.01 -0.01 -0.01 | 0.00 0.00 | -1.30 -1.31", "Hf3 | 0.39 -1.83 -3.69 | 0.01 0.01 0.00 | 0.00 0.00 | 2.75 2.75", "Zr1 | 2.93 -1.74 -0.87 | -0.01 0.01 0.02 | 0.00 0.00 | 2.72 2.71", "O6 | -1.18 2.36 0.36 | -0.01 0.00 -0.02 | 0.01 0.00 | -1.33 -1.33", "O7 | -1.11 2.51 -2.37 | -0.01 0.00 -0.01 | 0.00 0.00 | -1.33 -1.34", "O8 | 1.04 -0.82 3.49 | -0.02 -0.01 0.01 | 0.00 0.00 | -1.35 -1.35", "O9 | 1.83 2.07 -2.37 | 0.00 0.01 -0.03 | 0.01 0.00 | -1.31 -1.32", "O10 | 1.96 -0.63 0.72 | 0.03 -0.07 0.04 | 0.02 0.00 | -1.38 -1.38", "Hf4 | 0.33 3.31 1.54 | 0.11 -0.07 -0.07 | 0.00 0.00 | 2.79 2.78", "Zr2 | 2.77 3.30 -1.08 | -0.07 -0.05 0.08 | 0.00 0.00 | 2.74 2.75", "Hf5 | 3.11 0.94 1.54 | -0.06 0.05 -0.06 | 0.00 0.00 | 2.79 2.78", "O11 | 2.16 4.22 0.83 | -0.02 0.17 -0.05 | 0.17 0.00 | -1.29 -1.38", "O12 | 3.63 -0.09 3.30 | -0.02 0.01 0.01 | 0.00 0.00 | -1.37 -1.38", "O13 | 4.40 2.27 -2.30 | 0.01 -0.03 0.00 | 0.00 0.00 | -1.38 -1.37", "Hf6 | 3.07 5.95 1.56 | -0.01 0.03 0.00 | 0.01 0.00 | 2.78 2.77"]}, "curves_in_HSE06": {"columns": "x | Q in u½Å | the cell's energy in eV above its own minimum, of v_O–v_Zr(+1) | of v_O–v_Zr(0). Brackets mark a point that the curve leaves out, as one charge's electrons are changing their state there or before it, and a dash one that wasn't obtained.", "points": ["-1.65 | -5.19 | 2.596 | 7.236", "-1.21 | -3.80 | 1.398 | 5.190", "-0.79 | -2.49 | 0.600 | 3.501", "-0.39 | -1.21 | 0.142 | 2.148", "0.00 | 0.00 | 0.000 | 1.146", "0.25 | 0.78 | 0.059 | 0.656", "0.75 | 2.35 | 0.508 | 0.075", "1.00 | 3.13 | (0.825) | 0.000", "1.34 | 4.20 | (1.042) | 0.148", "1.68 | 5.28 | – | 0.611", "2.02 | 6.34 | – | 1.413", "2.37 | 7.43 | – | 2.615"]}, "host_crystal": {"primitive_cell_Å": ["0.0000 5.0511 0.0000", "-0.0077 0.0000 5.0781", "5.2654 0.0000 -0.0080"], "supercell_matrix": [[-2, 1, -1], [1, -2, -1], [-1, -2, 1]], "nearest_image_Å": 12.5, "means_over_directions_in_r²SCAN": {"optical_permittivity": 4.88, "static_permittivity": 23.6, "mean_longitudinal_optical_phonon_meV": 83}, "masses_of_one_band_and_valley_in_HSE06": {"electron": {"density_of_states": 1.8, "harmonic_mean": 1.8}, "hole": {"density_of_states": 2.5, "harmonic_mean": 1.7}}}, "notes_on_the_results": {"notes_with_values_in_HSE06_unless_they_name_another_method": ["This v_O–v_Zr(+1) lies 0.43 eV above the lowest that was found at that charge, which lies on site 2 of O's 4 kinds (2 Hf and 1 Zr at a mean 2.11 Å in the crystal). The level between the two charges' lowest states, which needs a change of site, is at 1.37 eV from the valence band's edge.", "In HSE06 and DD-r²SCAN the carrier changes its orbital on the defect between the minima. The curves keep to one orbital, so barriers beyond that change are less sure."]}, "run_times": ["HSE06 relaxation and search for lower electronic states in our DFT code, 4 runs (142 atoms): 29 to 48 s each on one H100.", "HSE06 in our DFT code: both charges' relaxations, the points of both curves, and the searches for lower electronic states (142 atoms): 199 s on one H100.", "HSE06 relaxation of the perfect supercell, and band edges in the primitive cell, in our DFT code (144 atoms): 24 s on one H200.", "HSE06 electron–phonon couplings with the band edges in our DFT code (142 atoms): 147 s on one H100.", "DD-r²SCAN in our DFT code: both charges' relaxations, the points of both curves, and the searches for lower electronic states (142 atoms): 254 s on one H100.", "DD-r²SCAN relaxation of the perfect supercell, and band edges in the primitive cell, in our DFT code (144 atoms): 24 s on one H200.", "HISS in our DFT code: both charges' relaxations, the points of both curves, and the searches for lower electronic states (142 atoms): 331 s on one H100.", "HISS relaxation of the perfect supercell, and band edges in the primitive cell, in our DFT code (144 atoms): 34 s on one H200.", "r²SCAN in our DFT code: both charges' relaxations, the points of both curves, and the searches for lower electronic states (142 atoms): 973 s on 32 vCPUs (AMD EPYC 9755).", "r²SCAN relaxation of the perfect supercell, and band edges in the primitive cell, in our DFT code (144 atoms): 17 s on 32 vCPUs (AMD EPYC)."]}